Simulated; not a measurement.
{"material": "TiRh₃ on diamond(001)", "family": "contacts to diamond", "design": {"semiconductor": "diamond", "face": "(001)", "contact": "TiRh3", "termination": null}, "name": "TiRh₃ on diamond(001)", "semiconductor": "diamond", "semiconductor_face": "(001)", "contact": "TiRh3", "contact_structure": "relaxed from COD 1537861", "contact_space_group": "Pm-3m", "spin": "none, so any magnetic order is left out", "terminating_element": null, "segregated_element": null, "method": "Periodic cells of alternating semiconductor and contact, each with two interfaces and its own orientation of the contact, which takes the strain. The learned potential PET-MAD chose each cell's endings and arrangement. Our DFT code then relaxed all but the semiconductor's middle in r²SCAN (PAW, 480 eV). A barrier joins r²SCAN's Fermi level to the bulk's HSE06 band edges through the electrostatic potential in that middle, with spin–orbit coupling in the valence edge. It and the interface energy are means of the cell's two interfaces. The interface energy is against the bulk semiconductor and the strained contact, whose strain energy is the learned potential's, at the chemical potentials given, which are in the middle of any range that is left free, and against the pure element for any added atoms. That with no reservoir has each cell at the potentials that favour it least, of those that the two crystals allow. A relaxation has settled once its forces are under 0.12 eV/Å and the next step promises under 0.03 eV, or once they are under 0.35 eV/Å and two steps have gained under 0.03 eV.", "check_against_measurements": {"summary": "This method failed its comparison with measurements on such contacts. Against published hole barriers of 38 contacts on bare or terminated diamond, it was 0.62 eV off (root mean square), and 0.31 eV too high on average. The difference between two contacts or terminations was 0.66 eV off, which ties with the 0.67 eV of predicting none. Compounds and interface energies are unchecked. That comparison came before terminated faces were made to keep their order, and a rerun of most of those cases was no better. The calculated gap is 5.30 eV, against a measured 5.47 (as quoted by Baumann and Nemanich, Journal of Applied Physics 83, 2072, 1998). So these values are this method's, and aren't known to be a real contact's.", "properties": {}}, "notes": ["with one cell, the barrier is that of the arrangement found, and another search could give a different one", "every interface is clean and at 0 K; the search lets the outer 3 to 4 Å of each crystal mix, which for a reactive metal can take up most or all of the contact, as that may be only 11 Å thick", "the search is short and can miss the lowest arrangement, and the barriers have no image lowering or band bending", "the k-mesh is shifted to leave out the zone's centre, so states at a band's very edge aren't sampled; a negative barrier means that the Fermi level lies in the band, and its size is rough", "VASP supplied the band edges' small steps from the k-mesh to the true extrema, and the spin–orbit shift"], "electron_barrier_eV": 4.35, "hole_barrier_eV": 0.95, "hse06_band_gap_eV": 5.3, "interface_energy_J_per_m2": 3.65, "interface_energy_with_no_reservoir_J_per_m2": 4.16, "values_are": "means over the cells", "cells_without_a_result": 0, "barrier_standard_error_eV": 0.14, "barrier_standard_error_is": "from the 0.14 eV by which such a contact's cells usually scatter", "chemical_potentials_against_the_elements_eV": {"C": 0.0, "Ti": -1.35, "Rh": -0.45}, "cells": [{"contact_face": "(100)", "contact_strains_percent": [-1.1, -1.1], "area_angstrom2": 57.1, "formula": "C200Rh40Ti16", "electron_barrier_eV": 4.35, "hole_barrier_eV": 0.95, "interface_energy_J_per_m2": 3.65, "k_mesh": [4, 4, 1], "largest_force_eV_per_angstrom": 0.301, "relaxation_settled": true, "thickest_mixed_layer_angstrom": 0.0, "contact_atoms": 56, "contact_atoms_over_3.6_angstrom_from_the_semiconductors": 38, "structure_from_the_learned_potential": {"lattice_angstrom": [[7.553, 0.0, 0.0], [0.0, 7.553, 0.0], [-1.265, -3.777, 33.814]], "species": ["Rh", "Rh", "Rh", "Rh", "Rh", "Rh", "Rh", "Rh", "Ti", "Ti", "Ti", "Ti", "Rh", "Rh", "Rh", "Rh", "C", "C", "C", "C", "C", "C", "C", "C", "C", "C", "C", "C", "C", "C", "C", "C", "C", "C", "C", "C", "C", "C", "C", "C", "C", "C", "C", "C", "C", "C", "C", "C", "C", "C", "C", "C", "C", "C", "C", "C", "C", "C", "C", "C", "C", "C", "C", "C", "C", "C", "C", "C", "C", "C", "C", "C", "C", "C", "C", "C", "C", "C", "C", "C", "C", "C", "C", "C", "C", "C", "C", "C", "C", "C", "C", "C", "C", "C", "C", "C", "C", "C", "C", "C", "C", "C", "C", "C", "C", "C", "C", "C", "C", "C", "C", "C", "C", "C", "C", "C", "C", "C", "C", "C", "C", "C", "C", "C", "C", "C", "C", "C", "C", "C", "C", "C", "C", "C", "C", "C", "C", "C", "C", "C", "C", "C", "C", "C", "C", "C", "C", "C", "C", "C", "C", "C", "C", "C", "C", "C", "C", "C", "C", "C", "C", "C", "C", "C", "C", "C", "C", "C", "C", "C", "C", "C", "C", "C", "C", "C", "C", "C", "C", "C", "C", "C", "C", "C", "C", "C", "C", "C", "C", "C", "C", "C", "C", "C", "C", "C", "C", "C", "C", "C", "C", "C", "C", "C", "C", "C", "C", "C", "C", "C", "C", "C", "C", "C", "C", "C", "Rh", "Rh", "Rh", "Rh", "Ti", "Ti", "Ti", "Ti", "Rh", "Rh", "Rh", "Rh", "Rh", "Rh", "Rh", "Rh", "Ti", "Ti", "Ti", "Ti", "Rh", "Rh", "Rh", "Rh", "Rh", "Rh", "Rh", "Rh", "Rh", "Rh", "Rh", "Rh", "Ti", "Ti", "Ti", "Ti", "Rh", "Rh", "Rh", "Rh"], "cartesian_positions_angstrom": [[1.903, 6.356, -13.518], [5.658, 6.356, -13.516], [0.005, 4.465, -13.508], [0.005, 0.729, -13.479], [3.781, 0.702, -13.468], [3.782, 4.458, -13.417], [5.664, 2.58, -13.369], [1.898, 2.582, -13.367], [0.006, 6.431, -11.828], [0.002, 2.562, -11.67], [3.78, 6.343, -11.637], [3.782, 2.612, -11.585], [5.623, 4.546, -11.462], [1.938, 4.547, -11.461], [2.024, 0.61, -11.438], [5.536, 0.607, -11.436], [7.561, 4.669, -10.542], [2.45, 6.277, -9.951], [5.11, 6.269, -9.951], [7.562, 6.074, -9.795], [-0.008, 1.726, -9.717], [5.045, 1.717, -9.716], [2.512, 1.71, -9.709], [5.068, 3.383, -9.7], [2.48, 3.375, -9.7], [7.552, 3.543, -9.551], [3.783, 6.294, -9.084], [1.269, 6.254, -8.994], [6.297, 6.268, -8.994], [3.782, 1.383, -8.906], [6.296, 1.384, -8.897], [1.243, 1.377, -8.904], [3.774, 3.704, -8.896], [1.273, 3.678, -8.778], [6.277, 3.689, -8.784], [3.78, 0.036, -8.126], [1.248, 0.021, -8.097], [6.302, 0.027, -8.104], [3.781, 5.021, -8.093], [1.293, 5.014, -8.008], [6.266, 5.018, -8.011], [3.779, 2.528, -7.904], [1.26, 2.506, -7.864], [6.293, 2.516, -7.864], [2.519, 7.564, -7.196], [5.038, 0.014, -7.193], [7.549, 0.018, -7.18], [2.537, 5.041, -7.143], [5.026, 5.037, -7.142], [7.554, 5.038, -7.129], [5.027, 2.512, -7.038], [2.525, 2.512, -7.048], [0.001, 2.507, -7.021], [2.528, 6.309, -6.272], [5.029, 6.307, -6.273], [7.555, 6.312, -6.269], [2.527, 1.242, -6.215], [5.034, 1.239, -6.214], [2.525, 3.786, -6.208], [5.028, 3.787, -6.202], [7.55, 1.236, -6.204], [7.557, 3.792, -6.198], [6.294, 6.3, -5.368], [3.778, 6.306, -5.363], [1.262, 6.3, -5.364], [3.782, 1.236, -5.328], [6.295, 1.235, -5.326], [1.263, 3.789, -5.325], [6.294, 3.794, -5.329], [1.26, 1.241, -5.331], [3.775, 3.788, -5.328], [6.291, 5.044, -4.452], [3.776, 7.55, -4.45], [1.26, 5.042, -4.452], [3.776, 2.517, -4.448], [1.262, 2.516, -4.448], [6.29, -0.011, -4.449], [3.774, 5.04, -4.451], [1.266, 7.548, -4.451], [6.293, 2.518, -4.45], [0.0, 0.0, -3.561], [0.0, 2.518, -3.561], [0.0, 5.036, -3.561], [2.518, 0.0, -3.561], [2.518, 2.518, -3.561], [2.518, 5.036, -3.561], [5.036, 0.0, -3.561], [5.036, 2.518, -3.561], [5.036, 5.036, -3.561], [0.0, 1.259, -2.67], [0.0, 3.777, -2.67], [0.0, 6.294, -2.67], [2.518, 1.259, -2.67], [2.518, 3.777, -2.67], [2.518, 6.294, -2.67], [5.036, 1.259, -2.67], [5.036, 3.777, -2.67], [5.036, 6.294, -2.67], [1.259, 6.294, -1.78], [1.259, 1.259, -1.78], [1.259, 3.777, -1.78], [3.777, 6.294, -1.78], [3.777, 1.259, -1.78], [3.777, 3.777, -1.78], [6.294, 6.294, -1.78], [6.294, 1.259, -1.78], [6.294, 3.777, -1.78], [1.259, 7.553, -0.89], [1.259, 2.518, -0.89], [1.259, 5.036, -0.89], [3.777, 7.553, -0.89], [3.777, 2.518, -0.89], [3.777, 5.036, -0.89], [6.294, 7.553, -0.89], [6.294, 2.518, -0.89], [6.294, 5.036, -0.89], [2.518, 5.036, 0.0], [2.518, 0.0, 0.0], [2.518, 2.518, 0.0], [5.036, 5.036, 0.0], [5.036, 0.0, 0.0], [5.036, 2.518, 0.0], [7.553, 5.036, 0.0], [7.553, 0.0, 0.0], [7.553, 2.518, 0.0], [2.518, 6.294, 0.89], [2.518, 1.259, 0.89], [2.518, 3.777, 0.89], [5.036, 6.294, 0.89], [5.036, 1.259, 0.89], [5.036, 3.777, 0.89], [7.553, 6.294, 0.89], [7.553, 1.259, 0.89], [7.553, 3.777, 0.89], [3.777, 3.777, 1.78], [3.777, 6.294, 1.78], [3.777, 1.259, 1.78], [6.294, 3.777, 1.78], [6.294, 6.294, 1.78], [6.294, 1.259, 1.78], [1.259, 3.777, 1.78], [1.259, 6.294, 1.78], [1.259, 1.259, 1.78], [3.777, 5.036, 2.67], [3.777, 7.553, 2.67], [3.777, 2.518, 2.67], [6.294, 5.036, 2.67], [6.294, 7.553, 2.67], [6.294, 2.518, 2.67], [1.259, 5.036, 2.67], [1.259, 7.553, 2.67], [1.259, 2.518, 2.67], [5.036, 2.518, 3.561], [5.036, 5.036, 3.561], [5.036, 0.0, 3.561], [7.553, 2.518, 3.561], [7.553, 5.036, 3.561], [7.553, 0.0, 3.561], [2.518, 2.518, 3.561], [2.518, 5.036, 3.561], [2.518, 0.0, 3.561], [5.032, 3.791, 4.439], [7.549, 3.792, 4.434], [2.513, 3.788, 4.433], [2.514, 1.24, 4.441], [0.002, 1.241, 4.445], [5.026, 1.241, 4.444], [2.519, 6.303, 4.469], [7.557, 6.296, 4.474], [5.033, 6.299, 4.472], [1.262, 3.797, 5.315], [6.294, 3.796, 5.309], [6.29, 1.246, 5.313], [3.761, 3.79, 5.313], [1.267, 1.237, 5.329], [3.763, 1.242, 5.336], [1.265, 6.301, 5.377], [3.769, 6.308, 5.376], [6.298, 6.303, 5.37], [6.291, 2.512, 6.124], [1.262, 2.515, 6.144], [3.767, 2.518, 6.155], [1.274, 5.041, 6.259], [6.282, 5.042, 6.249], [3.761, 5.04, 6.257], [6.29, 0.013, 6.279], [1.259, 0.003, 6.295], [3.773, 0.004, 6.304], [5.04, 2.515, 6.972], [7.547, 2.514, 6.969], [2.51, 2.527, 7.014], [0.024, 5.015, 7.121], [4.996, 5.02, 7.14], [5.042, 0.022, 7.21], [2.52, 5.018, 7.206], [-0.011, 0.017, 7.201], [2.513, 0.03, 7.232], [0.01, 3.682, 7.892], [5.01, 3.684, 7.896], [2.509, 3.701, 8.007], [7.543, 1.376, 8.002], [5.034, 1.382, 8.012], [2.522, 1.375, 8.015], [5.03, 6.271, 8.113], [7.553, 6.264, 8.107], [2.518, 6.291, 8.193], [6.286, 3.536, 8.662], [3.801, 3.382, 8.811], [1.218, 3.378, 8.811], [1.249, 1.714, 8.812], [3.778, 1.719, 8.826], [6.294, 1.717, 8.823], [6.295, 6.072, 8.904], [3.842, 6.281, 9.061], [1.188, 6.28, 9.058], [6.287, 4.666, 9.649], [4.267, 0.607, 10.545], [0.76, 0.61, 10.544], [4.352, 4.548, 10.569], [0.671, 4.547, 10.567], [2.516, 2.609, 10.703], [2.513, 6.345, 10.746], [6.291, 2.554, 10.777], [6.294, 6.429, 10.935], [4.397, 2.579, 12.475], [0.632, 2.58, 12.475], [2.515, 4.459, 12.523], [2.516, 0.702, 12.579], [6.292, 0.729, 12.587], [6.292, 4.463, 12.613], [4.392, 6.355, 12.622], [0.636, 6.355, 12.623], [2.516, 6.368, 14.565], [2.516, 2.572, 14.55], [6.291, 6.339, 14.549], [6.293, 2.598, 14.557], [4.401, 0.725, 14.504], [4.388, 4.441, 14.512], [0.629, 0.725, 14.505], [0.642, 4.441, 14.512], [4.403, 6.359, 16.445], [4.404, 2.582, 16.476], [0.63, 6.359, 16.445], [0.63, 2.582, 16.476], [2.517, 0.694, 16.457], [2.517, 4.471, 16.464], [6.294, 0.694, 16.456], [6.294, 4.471, 16.465], [2.514, 6.348, 18.37], [2.516, 2.591, 18.355], [6.292, 6.373, 18.362], [6.292, 2.564, 18.37], [4.388, 0.663, 18.412], [4.4, 4.502, 18.42], [0.643, 0.663, 18.412], [0.63, 4.502, 18.42]]}, "structure_relaxed_in_r2scan": {"lattice_angstrom": [[7.553, 0.0, 0.0], [0.0, 7.553, 0.0], [-1.26, -3.779, 33.778]], "species": ["Rh", "Rh", "Rh", "Rh", "Rh", "Rh", "Rh", "Rh", "Ti", "Ti", "Ti", "Ti", "Rh", "Rh", "Rh", "Rh", "C", "C", "C", "C", "C", "C", "C", "C", "C", "C", "C", "C", "C", "C", "C", "C", "C", "C", "C", "C", "C", "C", "C", "C", "C", "C", "C", "C", "C", "C", "C", "C", "C", "C", "C", "C", "C", "C", "C", "C", "C", "C", "C", "C", "C", "C", "C", "C", "C", "C", "C", "C", "C", "C", "C", "C", "C", "C", "C", "C", "C", "C", "C", "C", "C", "C", "C", "C", "C", "C", "C", "C", "C", "C", "C", "C", "C", "C", "C", "C", "C", "C", "C", "C", "C", "C", "C", "C", "C", "C", "C", "C", "C", "C", "C", "C", "C", "C", "C", "C", "C", "C", "C", "C", "C", "C", "C", "C", "C", "C", "C", "C", "C", "C", "C", "C", "C", "C", "C", "C", "C", "C", "C", "C", "C", "C", "C", "C", "C", "C", "C", "C", "C", "C", "C", "C", "C", "C", "C", "C", "C", "C", "C", "C", "C", "C", "C", "C", "C", "C", "C", "C", "C", "C", "C", "C", "C", "C", "C", "C", "C", "C", "C", "C", "C", "C", "C", "C", "C", "C", "C", "C", "C", "C", "C", "C", "C", "C", "C", "C", "C", "C", "C", "C", "C", "C", "C", "C", "C", "C", "C", "C", "C", "C", "C", "C", "C", "C", "C", "C", "Rh", "Rh", "Rh", "Rh", "Ti", "Ti", "Ti", "Ti", "Rh", "Rh", "Rh", "Rh", "Rh", "Rh", "Rh", "Rh", "Ti", "Ti", "Ti", "Ti", "Rh", "Rh", "Rh", "Rh", "Rh", "Rh", "Rh", "Rh", "Rh", "Rh", "Rh", "Rh", "Ti", "Ti", "Ti", "Ti", "Rh", "Rh", "Rh", "Rh"], "cartesian_positions_angstrom": [[1.894, 6.381, -13.526], [5.664, 6.381, -13.526], [0.002, 4.491, -13.487], [0.002, 0.762, -13.47], [3.779, 0.739, -13.397], [3.779, 4.486, -13.47], [5.667, 2.608, -13.366], [1.891, 2.608, -13.366], [0.002, 6.434, -11.832], [0.003, 2.619, -11.646], [3.78, 6.392, -11.645], [3.779, 2.619, -11.562], [5.575, 4.583, -11.457], [1.984, 4.584, -11.457], [1.97, 0.61, -11.414], [5.588, 0.611, -11.414], [7.556, 4.721, -10.558], [2.458, 6.291, -9.935], [5.102, 6.29, -9.934], [7.558, 6.118, -9.795], [0.002, 1.601, -9.764], [5.044, 1.712, -9.709], [2.512, 1.713, -9.71], [5.064, 3.382, -9.702], [2.492, 3.382, -9.702], [7.556, 3.62, -9.587], [3.78, 6.295, -9.085], [1.265, 6.269, -8.991], [6.297, 6.268, -8.991], [3.777, 1.364, -8.906], [6.307, 1.36, -8.902], [1.25, 1.365, -8.899], [3.778, 3.698, -8.899], [1.274, 3.693, -8.805], [6.284, 3.688, -8.807], [3.783, 0.027, -8.118], [1.258, 0.016, -8.089], [6.299, 0.013, -8.087], [3.784, 5.015, -8.103], [1.289, 5.02, -8.024], [6.267, 5.015, -8.029], [3.778, 2.522, -7.911], [1.253, 2.518, -7.878], [6.303, 2.512, -7.88], [2.524, 7.557, -7.192], [5.036, 0.0, -7.185], [7.557, 0.003, -7.17], [2.539, 5.034, -7.159], [5.025, 5.033, -7.155], [7.553, 5.032, -7.144], [5.033, 2.511, -7.048], [2.525, 2.508, -7.045], [0.0, 2.51, -7.037], [2.524, 6.298, -6.276], [5.031, 6.295, -6.27], [7.552, 6.293, -6.263], [2.522, 1.233, -6.219], [5.028, 1.237, -6.222], [2.52, 3.789, -6.211], [5.03, 3.788, -6.21], [7.555, 1.24, -6.212], [7.554, 3.789, -6.206], [6.292, 6.297, -5.361], [3.776, 6.296, -5.367], [1.263, 6.298, -5.367], [3.776, 1.239, -5.332], [6.292, 1.241, -5.336], [1.258, 3.795, -5.325], [6.295, 3.791, -5.329], [1.261, 1.238, -5.33], [3.775, 3.787, -5.329], [6.293, 5.041, -4.451], [3.776, 7.542, -4.454], [1.26, 5.048, -4.45], [3.776, 2.516, -4.45], [1.261, 2.518, -4.451], [6.292, -0.005, -4.453], [3.776, 5.041, -4.451], [1.261, 7.543, -4.452], [6.292, 2.517, -4.451], [0.0, 0.0, -3.561], [0.0, 2.518, -3.561], [0.0, 5.036, -3.561], [2.518, 0.0, -3.561], [2.518, 2.518, -3.561], [2.518, 5.036, -3.561], [5.036, 0.0, -3.561], [5.036, 2.518, -3.561], [5.036, 5.036, -3.561], [0.0, 1.259, -2.67], [0.0, 3.777, -2.67], [0.0, 6.294, -2.67], [2.518, 1.259, -2.67], [2.518, 3.777, -2.67], [2.518, 6.294, -2.67], [5.036, 1.259, -2.67], [5.036, 3.777, -2.67], [5.036, 6.294, -2.67], [1.259, 6.294, -1.78], [1.259, 1.259, -1.78], [1.259, 3.777, -1.78], [3.777, 6.294, -1.78], [3.777, 1.259, -1.78], [3.777, 3.777, -1.78], [6.294, 6.294, -1.78], [6.294, 1.259, -1.78], [6.294, 3.777, -1.78], [1.259, 7.553, -0.89], [1.259, 2.518, -0.89], [1.259, 5.036, -0.89], [3.777, 7.553, -0.89], [3.777, 2.518, -0.89], [3.777, 5.036, -0.89], [6.294, 7.553, -0.89], [6.294, 2.518, -0.89], [6.294, 5.036, -0.89], [2.518, 5.036, 0.0], [2.518, 0.0, 0.0], [2.518, 2.518, 0.0], [5.036, 5.036, 0.0], [5.036, 0.0, 0.0], [5.036, 2.518, 0.0], [7.553, 5.036, 0.0], [7.553, 0.0, 0.0], [7.553, 2.518, 0.0], [2.518, 6.294, 0.89], [2.518, 1.259, 0.89], [2.518, 3.777, 0.89], [5.036, 6.294, 0.89], [5.036, 1.259, 0.89], [5.036, 3.777, 0.89], [7.553, 6.294, 0.89], [7.553, 1.259, 0.89], [7.553, 3.777, 0.89], [3.777, 3.777, 1.78], [3.777, 6.294, 1.78], [3.777, 1.259, 1.78], [6.294, 3.777, 1.78], [6.294, 6.294, 1.78], [6.294, 1.259, 1.78], [1.259, 3.777, 1.78], [1.259, 6.294, 1.78], [1.259, 1.259, 1.78], [3.777, 5.036, 2.67], [3.777, 7.553, 2.67], [3.777, 2.518, 2.67], [6.294, 5.036, 2.67], [6.294, 7.553, 2.67], [6.294, 2.518, 2.67], [1.259, 5.036, 2.67], [1.259, 7.553, 2.67], [1.259, 2.518, 2.67], [5.036, 2.518, 3.561], [5.036, 5.036, 3.561], [5.036, 0.0, 3.561], [7.553, 2.518, 3.561], [7.553, 5.036, 3.561], [7.553, 0.0, 3.561], [2.518, 2.518, 3.561], [2.518, 5.036, 3.561], [2.518, 0.0, 3.561], [5.032, 3.789, 4.44], [7.557, 3.788, 4.441], [2.517, 3.787, 4.439], [2.518, 1.241, 4.446], [0.002, 1.242, 4.445], [5.034, 1.242, 4.445], [2.519, 6.3, 4.47], [7.558, 6.299, 4.471], [5.032, 6.299, 4.47], [1.267, 3.789, 5.326], [6.294, 3.788, 5.314], [6.294, 1.241, 5.323], [3.768, 3.787, 5.324], [1.264, 1.244, 5.334], [3.773, 1.244, 5.334], [1.268, 6.302, 5.378], [3.77, 6.301, 5.379], [6.295, 6.295, 5.367], [6.295, 2.511, 6.146], [1.26, 2.514, 6.166], [3.777, 2.513, 6.165], [1.272, 5.04, 6.263], [6.293, 5.033, 6.246], [3.763, 5.038, 6.261], [6.296, 0.002, 6.276], [1.259, 0.006, 6.296], [3.777, 0.006, 6.297], [5.048, 2.515, 6.994], [7.542, 2.518, 6.994], [2.519, 2.525, 7.023], [0.025, 5.021, 7.131], [5.008, 5.017, 7.132], [5.043, 0.014, 7.196], [2.518, 5.024, 7.205], [-0.006, 0.019, 7.197], [2.517, 0.032, 7.224], [0.013, 3.696, 7.916], [5.027, 3.693, 7.918], [2.519, 3.707, 8.004], [7.543, 1.364, 8.013], [5.049, 1.36, 8.012], [2.52, 1.366, 8.017], [5.034, 6.267, 8.099], [7.56, 6.271, 8.098], [2.519, 6.3, 8.192], [6.297, 3.617, 8.698], [3.803, 3.385, 8.808], [1.235, 3.384, 8.808], [1.254, 1.714, 8.819], [3.787, 1.714, 8.818], [6.295, 1.599, 8.876], [6.297, 6.118, 8.902], [3.84, 6.29, 9.044], [1.199, 6.291, 9.044], [6.296, 4.721, 9.667], [4.327, 0.609, 10.522], [0.711, 0.609, 10.523], [4.315, 4.582, 10.566], [0.724, 4.582, 10.566], [2.519, 2.617, 10.67], [2.519, 6.39, 10.754], [6.296, 2.618, 10.758], [6.295, 6.432, 10.94], [4.406, 2.606, 12.476], [0.631, 2.606, 12.476], [2.519, 4.484, 12.58], [2.519, 0.737, 12.506], [6.295, 0.76, 12.579], [6.295, 4.49, 12.597], [4.404, 6.379, 12.635], [0.634, 6.379, 12.635], [2.519, 6.388, 14.557], [2.519, 2.596, 14.554], [6.295, 6.374, 14.537], [6.295, 2.602, 14.552], [4.387, 0.75, 14.492], [4.398, 4.457, 14.505], [0.651, 0.75, 14.492], [0.64, 4.457, 14.505], [4.409, 6.382, 16.426], [4.409, 2.605, 16.461], [0.628, 6.382, 16.426], [0.628, 2.605, 16.461], [2.518, 0.714, 16.447], [2.519, 4.49, 16.44], [6.295, 0.712, 16.449], [6.295, 4.488, 16.438], [2.519, 6.372, 18.333], [2.518, 2.611, 18.33], [6.295, 6.378, 18.335], [6.295, 2.597, 18.35], [4.398, 0.68, 18.382], [4.387, 4.526, 18.395], [0.64, 0.68, 18.382], [0.65, 4.526, 18.395]]}}], "notes_on_the_results": {"notes": ["the search could add or remove atoms at the chemical potentials given, as if from a reservoir, and the interface energy includes what that gained; had the two crystals been their only source, with pure elements left over, the same cells would give 4.16 J/m², or less if those elements reacted in turn"]}, "run_times": ["structure search with the learned potential PET-MAD, 4 runs (108 to 256 atoms): 825 to 2,086 s each on 16 vCPUs (AMD EPYC).", "r²SCAN relaxation in our DFT code (256 atoms): 459 s on 16 vCPUs (AMD EPYC).", "r²SCAN single point in our DFT code (256 atoms): 1,011 s on 16 vCPUs (AMD EPYC)."]}